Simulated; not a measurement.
{"material": "amorphous Si₈₂La₁₂Al₆ oxynitride with 48% N", "family": "silicate glasses and oxynitrides", "design": {"base": "Si", "second": "Al", "second_percent": 6, "third": "La", "third_percent": 12, "fourth": null, "fourth_percent": 0, "nitrogen": 48}, "nominal_atomic_percent": {"Al": 2.36, "La": 4.72, "N": 29.1, "O": 31.53, "Si": 32.28}, "method": "One cell of this glass, which learned potentials quenched from the melt and DFT then relaxed. One cell's values scatter about the glass's. Springs kept the hot anions from pairing. So fast a quench leaves more disorder than a real glass has, and the composition may really crystallise or unmix. VASP then calculated the cells in r²SCAN+rVV10 at one k-point, without spin. A cell counts as relaxed if no force is over 0.15 eV/Å. A learned potential proposes how the ions follow a strain or a field, and directions in which it slides are pinned. That can leave one cell's modulus a fifth too high. The moduli are Voigt's averages, an upper bound. Neighbours are counted within 1.32 times the cation's usual distance to its three nearest anions, and their means are over the cations. The mean bond length averages each kind of bond's median. The formation energy is from the elements' crystals and molecules, whose runs had their own cutoff and k-meshes, with no correction. The electrons' responses are plain r²SCAN's. The spectrum is of independent electrons on a finer mesh, with the empty bands raised by HSE06's shift. Tauc's line is fitted where α is 30,000 to 200,000 per cm, and no gap is given where it ends well below the cells' lowest transitions. The index is at 633 nm, from ε∞ in a finite field, with that spectrum's dispersion.", "check_against_measurements": {"summary": "Against measurements on dense films and bulk glasses of oxides and oxynitrides, this method's mean error, and its root-mean-square error in a change, were: density 1% low and 5% (45 cases); Young's modulus 18% low and 21% (29 cases); index 1% high and 3% (34 cases); dielectric constant κ 3% low and 37% (76 cases); Tauc gap 13% low and 23% (31 cases, and 1 with no value). Over amorphous materials of all sorts, they were 1% high and 2% for 50 bond lengths, and 1% high and 13% for 53 coordination numbers. No formation energy or thermal conductivity was compared.", "properties": {"density": {"bar": "met", "least_change_taken_as_resolved": "12%"}, "Young's modulus": {"bar": "missed, with an error in a change of 21% (23% among films), against a bar of 11% and 64% for predicting no change", "least_change_taken_as_resolved": "26%"}, "refractive index": {"bar": "missed, with an error in a change of 4.1% among films, against a bar of 3.5% and 19% for predicting no change", "least_change_taken_as_resolved": "7%"}, "dielectric constant κ": {"bar": "missed, with an error in a change of 37% (45% among films), against a bar of 15% and 90% for predicting no change", "least_change_taken_as_resolved": "45%"}, "Tauc gap": {"bar": "missed, with an error in a change of 23%, against a bar of 9% and 39% for predicting no change", "least_change_taken_as_resolved": "26%"}, "mean bond length": {"bar": "missed, with an error in a change of 2.7% among films, against a bar of 2% and 22% for predicting no change", "least_change_taken_as_resolved": "4%"}, "mean coordination number": {"bar": "missed, with an error in a change of 13% (15% among films), against a bar of 10% and 69% for predicting no change", "least_change_taken_as_resolved": "17%"}}}, "atoms_in_the_cell": {"Al": 2, "La": 5, "N": 29, "O": 31, "Si": 32}, "density_g_per_cm3": 3.412, "youngs_modulus_gpa": 151.269, "mean_coordination": 4.462, "mean_bond_length_angstrom": 1.899, "formation_energy_ev_per_atom": -2.086, "bulk_modulus_gpa": 106.67, "shear_modulus_gpa": 59.854, "failures": [], "structure_from_the_learned_potential": {"cubic_cell_side_angstrom": 10.794, "positions_angstrom": {"Al": [[4.462, 2.465, 9.567], [0.833, 10.423, 9.03]], "La": [[4.764, 9.21, 7.844], [4.21, 2.605, 4.461], [9.955, 4.892, 7.763], [2.295, 6.129, 8.661], [5.932, 4.581, 1.124]], "N": [[5.688, 7.04, 1.226], [1.88, 9.478, 3.471], [0.501, 0.767, 2.341], [10.618, 0.301, 5.124], [6.311, 0.322, 7.966], [1.716, 2.739, 0.807], [5.671, 7.162, 6.432], [8.117, 3.755, 4.44], [1.236, 3.585, 8.81], [2.187, 4.173, 4.382], [7.286, 5.312, 9.644], [10.042, 9.452, 9.179], [4.387, 9.487, 0.055], [3.659, 4.661, 2.279], [5.765, 8.371, 3.781], [3.459, 8.483, 5.648], [2.268, 7.009, 3.359], [7.276, 10.414, 5.079], [8.838, 0.786, 6.639], [9.275, 6.322, 5.024], [7.609, 10.501, 10.392], [4.642, 0.073, 4.425], [3.43, 0.605, 1.877], [9.499, 9.083, 4.084], [5.438, 1.301, 10.609], [8.147, 3.589, 1.54], [0.744, 0.989, 7.792], [7.746, 2.54, 9.613], [1.651, 0.01, 10.666]], "O": [[2.273, 0.992, 4.261], [2.095, 8.279, 0.794], [3.219, 1.606, 8.743], [8.618, 1.312, 2.892], [5.513, 3.38, 8.497], [4.256, 6.071, 4.629], [8.01, 7.966, 2.248], [5.737, 4.389, 5.658], [7.004, 5.928, 3.271], [2.289, 9.148, 8.94], [10.024, 3.978, 10.406], [8.386, 7.271, 8.129], [6.027, 10.49, 2.191], [4.003, 3.819, 10.636], [10.73, 7.793, 2.143], [0.091, 7.063, 8.145], [10.742, 2.942, 6.062], [2.447, 2.773, 6.544], [3.902, 7.106, 9.877], [9.497, 8.802, 6.49], [8.507, 7.824, 10.564], [3.78, 5.235, 7.248], [6.122, 2.695, 3.03], [7.751, 3.963, 7.241], [0.764, 7.829, 5.43], [9.441, 9.906, 1.349], [6.194, 7.932, 9.474], [1.67, 5.069, 0.195], [1.031, 5.188, 6.6], [6.47, 2.038, 5.845], [9.681, 1.59, 0.419]], "Si": [[1.538, 8.082, 2.27], [7.741, 2.753, 2.93], [7.136, 0.669, 6.542], [10.462, 1.333, 6.512], [7.095, 3.51, 5.818], [7.541, 6.971, 9.513], [6.997, 3.872, 8.812], [9.752, 8.201, 8.08], [1.925, 2.231, 8.034], [5.05, 7.855, 10.716], [0.851, 3.688, 10.424], [1.835, 1.067, 1.163], [8.238, 5.427, 4.189], [2.829, 4.089, 0.955], [4.904, 5.678, 6.263], [3.301, 10.724, 3.467], [9.698, 0.764, 1.784], [2.941, 5.437, 3.6], [9.962, 7.838, 5.173], [4.96, 0.125, 0.965], [8.804, 9.454, 10.376], [6.536, 7.425, 2.586], [8.801, 2.961, 0.125], [4.84, 7.702, 5.053], [9.036, 10.328, 5.311], [9.404, 8.656, 2.48], [6.028, 10.116, 3.847], [2.157, 8.153, 4.698], [2.663, 9.43, 10.539], [6.833, 0.894, 9.583], [1.415, 3.849, 5.808], [0.893, 0.193, 3.876]]}}, "structure_relaxed_by_dft": {"cubic_cell_side_angstrom": 10.746, "positions_angstrom": {"Al": [[4.441, 2.472, 9.514], [0.837, 10.397, 8.994]], "La": [[4.707, 9.16, 7.808], [4.19, 2.597, 4.477], [9.903, 4.903, 7.717], [2.291, 6.099, 8.592], [5.92, 4.52, 1.099]], "N": [[5.65, 6.978, 1.195], [1.859, 9.433, 3.452], [0.5, 0.78, 2.339], [10.547, 0.308, 5.107], [6.252, 0.32, 7.961], [1.709, 2.743, 0.8], [5.652, 7.126, 6.416], [8.105, 3.698, 4.411], [1.238, 3.605, 8.759], [2.155, 4.132, 4.32], [7.287, 5.278, 9.588], [9.985, 9.446, 9.142], [4.377, 9.463, 0.073], [3.674, 4.644, 2.259], [5.697, 8.317, 3.749], [3.43, 8.425, 5.653], [2.265, 6.974, 3.345], [7.231, 10.339, 5.081], [8.779, 0.786, 6.636], [9.206, 6.272, 5.045], [7.541, 10.442, 10.393], [4.615, 0.064, 4.439], [3.421, 0.627, 1.894], [9.463, 9.034, 4.06], [5.411, 1.339, 10.589], [8.147, 3.572, 1.55], [0.738, 1.003, 7.755], [7.721, 2.514, 9.582], [1.649, 0.01, 10.632]], "O": [[2.257, 0.992, 4.274], [2.085, 8.226, 0.78], [3.212, 1.607, 8.682], [8.557, 1.259, 2.867], [5.505, 3.364, 8.448], [4.23, 6.016, 4.621], [7.938, 7.966, 2.227], [5.767, 4.376, 5.625], [6.97, 5.881, 3.238], [2.276, 9.132, 8.877], [9.971, 3.988, 10.345], [8.363, 7.238, 8.077], [6.008, 10.454, 2.198], [3.963, 3.845, 10.545], [10.668, 7.716, 2.126], [0.111, 7.064, 8.088], [10.669, 2.95, 6.033], [2.429, 2.773, 6.493], [3.889, 7.155, 9.758], [9.441, 8.782, 6.458], [8.496, 7.776, 10.519], [3.779, 5.162, 7.215], [6.092, 2.677, 3.01], [7.754, 3.906, 7.206], [0.75, 7.792, 5.415], [9.428, 9.851, 1.323], [6.196, 7.908, 9.425], [1.651, 5.082, 0.203], [1.036, 5.187, 6.548], [6.417, 2.009, 5.83], [9.663, 1.58, 0.397]], "Si": [[1.522, 8.026, 2.253], [7.714, 2.717, 2.92], [7.088, 0.646, 6.535], [10.391, 1.338, 6.489], [7.095, 3.457, 5.785], [7.526, 6.933, 9.464], [6.991, 3.839, 8.764], [9.714, 8.193, 8.047], [1.914, 2.242, 7.985], [5.042, 7.84, 10.656], [0.843, 3.694, 10.373], [1.832, 1.071, 1.169], [8.207, 5.374, 4.157], [2.816, 4.094, 0.947], [4.915, 5.633, 6.254], [3.282, 10.676, 3.471], [9.662, 0.757, 1.765], [2.93, 5.404, 3.574], [9.902, 7.787, 5.148], [4.943, 0.153, 0.979], [8.764, 9.417, 10.348], [6.482, 7.376, 2.562], [8.776, 2.95, 0.124], [4.806, 7.648, 5.04], [8.989, 10.258, 5.313], [9.355, 8.604, 2.462], [5.994, 10.058, 3.843], [2.14, 8.114, 4.685], [2.657, 9.384, 10.488], [6.796, 0.889, 9.563], [1.389, 3.837, 5.753], [0.875, 0.204, 3.871]]}}, "run_times": ["melt and quench on the learned potential PET-MAD-S 1.6 (with VASP's single points, to correct its pressure), 6 runs (99 to 102 atoms): 7,651 to 8,456 s each on 4 vCPUs (AMD EPYC).", "r²SCAN+rVV10 relaxation in VASP, 6 runs (99 to 102 atoms): 342 to 590 s each on 16 vCPUs (AMD EPYC, Intel Xeon).", "r²SCAN response to a field in VASP, 4 runs (99 to 102 atoms): 857 to 1,439 s each on 16 vCPUs (AMD EPYC, Intel Xeon).", "r²SCAN+rVV10 force constants in VASP, 4 runs (99 to 102 atoms): 414 to 796 s each on 16 vCPUs (AMD EPYC, Intel Xeon).", "r²SCAN+rVV10 elastic constants in VASP, 5 runs (99 atoms): 676 to 860 s each on 16 vCPUs (AMD EPYC, Intel Xeon).", "HSE06 levels in VASP, 4 runs (99 to 102 atoms): 95 to 200 s each on 16 vCPUs (AMD EPYC, Intel Xeon).", "r²SCAN optical spectrum in VASP, 4 runs (99 to 102 atoms): 467 to 1,081 s each on 16 vCPUs (AMD EPYC, Intel Xeon).", "r²SCAN+rVV10 elastic constants in VASP, with no result: 805 s on 16 vCPUs (Intel Xeon)."]}